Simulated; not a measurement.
{"material": "amorphous SiO₂/largely crystalline HfO₂ with an oxide layer of 75% Sr and 25% In", "family": "dipole layers between amorphous silica and largely crystalline hafnia", "design": {"dopant": "Sr", "codopant": "In", "share": 25}, "added_cations_1e14_per_cm2": {"In": 1.81, "Sr": 5.44}, "method": "Learned potentials made this structure. NEP89 quenched the two films, and PET-MAD relaxed them, and then, with every mass set to 25 u, melted the middle of the stack at 5000 K, held it at 3200 K for 4.5 ps, cooled it to 1400 K in 9 ps and then to 100 K, and relaxed it. r²SCAN at 500 eV (PAW, Γ point, dipole correction) then relaxed it for up to 12 steps, towards 0.12 eV/Å. Atoms tagged 0 stayed where the potentials put them, and those tagged 2 moved as one body. The undoped stacks' and crystalline oxides' values were calculated beforehand in the DFT code, with the same PAW files. A threshold shift is the vacuum step of a blank, which is the same stack with a layer of HfO₂, less this stack's.", "check_against_measurements": "This method missed its check: for six elements, differences between mean shifts were 0.32 V off, where 0.25 was allowed and predicting no change gives 0.44. That supports a large change's direction, and not its size. The other quantities are unchecked. No measured shift was compared for In. Measured with Sr alone, in other stacks: the most negative of five caps of unknown dose (Kirsch et al., Applied Physics Letters, 2008), whose shifts were 0.25 to 0.6 V in size (Sivasubramani et al., VLSI Symposium 2007).", "limits": "There is no silicon channel, gate metal or fixed charge, and the layer was put at the interface by hand. The potentials have no explicit long-range electrostatics. PET-MAD's energies favour large dipoles more than r²SCAN's do, so it probably exaggerates differences between layers. The slab's free faces can set its gap. The melt's height is fixed by an assumed volume for each oxide, which the added thickness mostly repeats.", "note": "This is one small glass. Its step scatters from glass to glass by 0.6 to 1.2 V, depending on the layer, so only the mean of many is a prediction. A state's shares are as the DFT code divides it among the atoms, and another division would give other shares.", "zero_of_the_shifts": "The blank only adds HfO₂ to HfO₂, which should shift nothing, yet its vacuum step lies 0.26 ± 0.05 V from that of the stack with no layer, for an unknown cause. So the zero of these shifts is unsure by about that much, and those from the blank were mostly more negative than the measured ones.", "threshold_shift_of_all_cells_V": {"mean": -1.067, "standard_error": 0.08, "cells": 127, "mean_from_the_stack_with_no_layer": -0.805}, "r2SCAN": {"vacuum_step_hafnia_less_silica_eV": -0.504, "slab_gap_eV": 3.285, "highest_filled_state_shares": {"O": 0.93, "Si": 0.02, "Hf": 0.02, "Sr": 0.03, "In": 0.01}, "lowest_empty_state_shares": {"O": 0.55, "Si": 0.03, "Hf": 0.03, "Sr": 0.06, "In": 0.32}, "threshold_shift_V": -1.113, "largest_force_left_eV_per_angstrom": 0.112, "dopants": {"In": {"effective_coordination_number": 4.28, "oxygen_bond_angstrom": 2.083, "share_of_its_oxygens_on_Si": 0.25, "share_of_its_oxygens_on_Hf": 0.62}, "Sr": {"effective_coordination_number": 4.48, "oxygen_bond_angstrom": 2.465, "share_of_its_oxygens_on_Si": 0.5, "share_of_its_oxygens_on_Hf": 0.44}}, "Si_O_Si_bridges": 43, "oxygens_on_one_Si": 10, "O_O_bonds": 0}, "structure_from_the_learned_potentials": {"cell_angstrom": [10.5, 10.5, 29.0], "elements": "O O O O Si O Si O O O O O Si O O Si Si Si O Si Si O O O Si O Si O O Si O O O Si O O O O O Si Si O O Si O O O O O Si Si O O O O O O Si Si O Si O O O Si Si O O Si O O Si O O Hf Hf O O O O O O O O O Hf Hf O Hf O Hf Hf Hf Hf O O Hf O Hf O O O O O O O O Hf Hf O Hf Hf Hf O O O Hf O O O O O O Hf O Hf O O O O O O Hf Hf O O O Hf O O O O Hf Hf Sr In O Sr O Sr O O O Sr O O In Sr O Sr O", "tags": "10110000110111101011100100001110110111110001000101110100000011100101001011211212112221121211122221221211121222221122222121121111121221211112221211111111111111111", "positions_angstrom": [[3.711, 7.218, 10.761], [8.443, 6.073, 7.837], [6.105, 3.882, 11.652], [5.094, 9.264, 11.702], [9.724, 2.888, 8.318], [2.887, 0.908, 8.023], [4.263, 3.494, 6.991], [10.034, 6.24, 5.827], [0.812, 9.352, 10.074], [9.871, 8.695, 12.164], [4.219, 4.968, 6.324], [9.776, 6.557, 10.468], [3.469, 1.8, 9.256], [5.081, 5.239, 9.742], [0.938, 6.663, 12.749], [7.697, 0.242, 5.848], [9.723, 2.207, 11.206], [8.454, 5.959, 6.204], [6.228, 1.128, 11.846], [1.996, 3.664, 11.202], [4.803, 7.639, 11.902], [3.634, 6.554, 8.186], [2.22, 6.694, 6.021], [6.229, 2.746, 13.865], [1.938, 1.7, 6.936], [7.77, 4.581, 5.614], [6.352, 8.117, 6.108], [4.83, 7.526, 5.963], [6.076, 6.596, 11.681], [5.68, 0.006, 10.809], [7.716, 5.088, 10.07], [3.028, 2.708, 6.235], [8.906, 8.799, 8.991], [9.055, 5.628, 9.326], [8.655, 2.882, 7.131], [9.302, 2.013, 9.637], [4.3, 7.354, 13.408], [2.762, 3.6, 12.614], [2.457, 2.241, 10.44], [6.802, 2.58, 12.397], [7.491, 9.409, 8.491], [9.236, 10.458, 5.405], [0.541, 7.594, 7.922], [0.45, 9.779, 11.608], [6.641, 9.567, 5.376], [3.904, 3.24, 8.583], [10.012, 4.357, 8.953], [6.766, 9.92, 9.823], [6.643, 8.289, 7.691], [3.629, 5.968, 9.71], [6.306, 5.247, 10.771], [10.188, 0.748, 11.757], [7.672, 0.173, 7.482], [1.783, 9.884, 12.451], [0.144, 10.117, 7.689], [0.609, 8.67, 5.521], [5.844, 3.1, 6.82], [0.024, 8.908, 8.77], [0.727, 7.261, 6.322], [7.322, 1.73, 5.296], [10.012, 6.995, 12.128], [0.381, 3.351, 11.391], [2.452, 4.943, 10.249], [1.306, 0.767, 5.764], [0.179, 10.134, 6.059], [2.366, 0.861, 16.044], [0.671, 2.4, 7.737], [8.79, 6.477, 13.049], [3.73, 6.478, 6.588], [7.495, 7.1, 5.562], [4.521, 0.814, 10.011], [7.357, 3.101, 6.202], [7.912, 3.655, 18.108], [2.284, 8.973, 19.588], [7.466, 7.053, 23.276], [1.068, 3.375, 19.62], [7.704, 10.443, 17.911], [8.614, 1.803, 23.704], [5.237, 3.481, 17.97], [8.94, 3.554, 21.891], [8.564, 1.888, 16.174], [10.386, 7.122, 18.059], [3.363, 5.299, 23.701], [0.966, 3.55, 21.698], [0.927, 8.802, 23.656], [1.048, 0.074, 19.458], [8.906, 1.723, 18.076], [8.615, 8.801, 23.704], [6.524, 3.56, 19.607], [6.214, 3.555, 21.691], [3.8, 8.777, 18.261], [3.855, 1.865, 18.336], [1.088, 7.23, 19.602], [7.466, 3.553, 23.277], [3.369, 8.806, 23.7], [6.173, 8.804, 23.645], [4.805, 8.805, 22.171], [7.546, 1.747, 19.682], [10.057, 8.803, 22.182], [3.368, 1.803, 23.7], [7.691, 5.339, 19.88], [3.685, 3.553, 21.883], [3.573, 8.342, 16.315], [3.872, 5.33, 16.037], [2.741, 6.706, 18.643], [3.69, 7.054, 21.891], [3.304, 2.188, 16.361], [4.805, 1.805, 22.17], [7.469, 0.052, 23.277], [0.924, 1.804, 23.659], [10.057, 1.804, 22.183], [2.219, 3.552, 23.281], [6.45, 10.493, 19.536], [2.421, 0.139, 17.58], [8.938, 7.056, 21.886], [6.168, 5.304, 23.648], [2.219, 7.053, 23.281], [6.216, 7.052, 21.689], [0.968, 7.056, 21.697], [5.076, 5.282, 19.954], [3.688, 0.056, 21.884], [2.6, 3.901, 18.419], [4.909, 0.069, 18.174], [2.223, 0.053, 23.282], [2.32, 1.699, 19.661], [6.531, 7.024, 19.559], [7.599, 8.751, 19.722], [10.28, 8.862, 20.004], [5.06, 1.885, 20.052], [0.921, 5.307, 23.649], [5.227, 7.094, 17.942], [8.611, 5.306, 23.7], [4.802, 5.303, 22.173], [4.034, 5.268, 18.065], [6.173, 1.806, 23.644], [5.058, 8.725, 20.002], [0.112, 5.293, 19.949], [9.134, 5.347, 18.251], [10.223, 0.026, 17.955], [8.941, 0.053, 21.891], [0.967, 0.052, 21.701], [6.216, 0.052, 21.691], [8.948, 8.776, 18.064], [10.053, 5.306, 22.176], [1.192, 3.848, 16.029], [5.048, 7.151, 15.71], [9.027, 8.612, 15.953], [4.602, 4.754, 13.686], [6.576, 6.064, 15.05], [7.09, 3.699, 15.897], [7.859, 6.952, 17.922], [9.324, 5.19, 16.199], [2.958, 10.493, 14.853], [9.496, 0.264, 14.871], [10.408, 3.426, 18.021], [10.288, 1.758, 20.028], [8.563, 6.778, 15.076], [2.151, 8.232, 14.184], [8.414, 2.588, 12.123], [3.362, 1.106, 12.852], [0.924, 1.466, 15.62]]}, "structure_after_r2SCAN": {"cell_angstrom": [10.5, 10.5, 29.0], "elements": "O O O O Si O Si O O O O O Si O O Si Si Si O Si Si O O O Si O Si O O Si O O O Si O O O O O Si Si O O Si O O O O O Si Si O O O O O O Si Si O Si O O O Si Si O O Si O O Si O O Hf Hf O O O O O O O O O Hf Hf O Hf O Hf Hf Hf Hf O O Hf O Hf O O O O O O O O Hf Hf O Hf Hf Hf O O O Hf O O O O O O Hf O Hf O O O O O O Hf Hf O O O Hf O O O O Hf Hf Sr In O Sr O Sr O O O Sr O O In Sr O Sr O", "tags": "10110000110111101011100100001110110111110001000101110100000011100101001011211212112221121211122221221211121222221122222121121111121221211112221211111111111111111", "positions_angstrom": [[3.708, 7.235, 10.719], [8.443, 6.073, 7.837], [6.125, 3.904, 11.643], [5.079, 9.274, 11.671], [9.724, 2.888, 8.318], [2.887, 0.908, 8.023], [4.263, 3.494, 6.991], [10.034, 6.24, 5.827], [0.831, 9.355, 10.066], [9.748, 8.66, 12.036], [4.219, 4.968, 6.324], [9.831, 6.584, 10.354], [3.448, 1.811, 9.254], [5.067, 5.22, 9.752], [0.976, 6.738, 12.626], [7.697, 0.242, 5.848], [9.704, 2.199, 11.174], [8.454, 5.959, 6.204], [6.274, 1.154, 11.756], [1.952, 3.688, 11.176], [4.819, 7.643, 11.841], [3.634, 6.554, 8.186], [2.22, 6.694, 6.021], [6.293, 2.71, 13.837], [1.938, 1.7, 6.936], [7.77, 4.581, 5.614], [6.352, 8.117, 6.108], [4.83, 7.526, 5.963], [6.131, 6.678, 11.56], [5.664, 0.016, 10.795], [7.726, 5.082, 10.049], [3.028, 2.708, 6.235], [8.905, 8.815, 8.997], [9.056, 5.624, 9.304], [8.655, 2.882, 7.131], [9.282, 2.003, 9.612], [4.325, 7.293, 13.325], [2.657, 3.601, 12.613], [2.405, 2.271, 10.399], [6.817, 2.582, 12.358], [7.491, 9.409, 8.491], [9.236, 10.458, 5.405], [0.541, 7.594, 7.922], [0.375, 9.732, 11.589], [6.641, 9.567, 5.376], [3.904, 3.24, 8.583], [10.012, 4.357, 8.953], [6.724, 9.926, 9.787], [6.643, 8.289, 7.691], [3.625, 5.968, 9.705], [6.32, 5.267, 10.756], [10.162, 0.736, 11.717], [7.672, 0.173, 7.482], [1.613, 9.818, 12.562], [0.144, 10.117, 7.689], [0.609, 8.67, 5.521], [5.844, 3.1, 6.82], [0.024, 8.908, 8.77], [0.727, 7.261, 6.322], [7.322, 1.73, 5.296], [10.034, 6.977, 12.006], [0.343, 3.353, 11.379], [2.431, 4.953, 10.227], [1.306, 0.767, 5.764], [0.179, 10.134, 6.059], [2.884, 0.821, 15.688], [0.671, 2.4, 7.737], [8.848, 6.329, 12.868], [3.73, 6.478, 6.588], [7.495, 7.1, 5.562], [4.466, 0.824, 10.043], [7.357, 3.101, 6.202], [8.379, 3.708, 17.782], [2.678, 9.049, 19.275], [7.894, 7.143, 22.899], [1.512, 3.463, 19.246], [8.142, 10.605, 17.484], [9.041, 1.893, 23.327], [5.699, 3.58, 17.579], [9.368, 3.644, 21.514], [9.298, 2.163, 15.778], [10.821, 7.21, 17.661], [3.791, 5.389, 23.324], [1.394, 3.64, 21.321], [1.355, 8.892, 23.279], [1.464, 0.15, 19.082], [9.371, 1.821, 17.764], [9.043, 8.891, 23.327], [6.951, 3.651, 19.24], [6.642, 3.645, 21.314], [4.194, 8.887, 17.973], [4.243, 1.998, 17.981], [1.489, 7.304, 19.244], [7.894, 3.643, 22.9], [3.797, 8.896, 23.323], [6.601, 8.894, 23.268], [5.233, 8.895, 21.794], [7.979, 1.828, 19.341], [10.485, 8.894, 21.805], [3.796, 1.894, 23.323], [8.138, 5.443, 19.491], [4.113, 3.643, 21.506], [3.738, 8.312, 16.143], [4.115, 5.455, 15.812], [3.174, 6.736, 18.461], [4.117, 7.144, 21.514], [3.652, 2.246, 16.006], [5.233, 1.895, 21.793], [7.897, 0.142, 22.9], [1.352, 1.895, 23.282], [10.484, 1.894, 21.806], [2.646, 3.642, 22.904], [6.858, 10.612, 19.144], [2.821, 0.199, 17.253], [9.366, 7.146, 21.509], [6.596, 5.394, 23.271], [2.646, 7.143, 22.904], [6.643, 7.142, 21.312], [1.396, 7.146, 21.32], [5.552, 5.379, 19.6], [4.116, 0.146, 21.507], [3.179, 3.921, 18.289], [5.319, 0.163, 17.801], [2.651, 0.143, 22.905], [2.72, 1.742, 19.317], [6.948, 7.126, 19.182], [8.012, 8.88, 19.307], [10.67, 8.954, 19.612], [5.488, 1.983, 19.666], [1.349, 5.398, 23.272], [5.626, 7.216, 17.597], [9.039, 5.396, 23.323], [5.23, 5.393, 21.796], [4.437, 5.36, 17.774], [6.6, 1.896, 23.267], [5.496, 8.828, 19.652], [0.515, 5.375, 19.58], [9.567, 5.434, 17.908], [10.657, 0.112, 17.548], [9.369, 0.143, 21.514], [1.395, 0.142, 21.324], [6.644, 0.142, 21.314], [9.38, 8.875, 17.723], [10.48, 5.396, 21.799], [0.859, 3.583, 15.246], [5.241, 7.235, 15.378], [9.448, 8.655, 15.609], [4.588, 4.559, 13.716], [6.797, 6.112, 14.841], [7.478, 3.785, 15.602], [8.285, 7.051, 17.549], [9.606, 5.249, 15.845], [3.651, 10.405, 14.631], [9.802, 0.262, 14.564], [10.912, 3.549, 17.615], [10.687, 1.852, 19.609], [8.741, 6.864, 14.866], [2.177, 8.183, 14.242], [8.429, 2.608, 12.104], [3.19, 1.058, 12.717], [1.476, 1.226, 14.968]]}, "run_times": ["melt and quench of 2 cells with the learned potential PET-MAD, 64 runs (161 atoms): 3,834 to 8,552 s each on 4 vCPUs (AMD EPYC).", "r²SCAN relaxation, 128 runs (161 atoms): 103 to 1,333 s each on 16 vCPUs (AMD EPYC, Intel Xeon).", "HSE06 single point, 4 runs (161 atoms): 414 to 574 s each on 16 vCPUs (AMD EPYC)."]}